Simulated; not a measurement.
{"formula": "MgAuF6", "space_group": "C2/c", "property": "magnetic ordering temperature, exchange couplings and magnons", "method": {"name": "r²SCAN fit to collinear orders' energies, with a classical Monte Carlo", "program": "The DFT code and UppASD 6.0.2", "known_error": "On insulators in our tests, it came within a quarter of the measured ordering temperature for 8 of 17, and was mostly too high."}, "notes": ["These values belong to the calculated collinear order, which may well not be the real one, and another order would have others.", "The couplings are from the energies of collinear orders, with the relaxed crystal held. 14 runs were made, in cells of up to 32 atoms. The k-meshes have 24 to 48 points.", "The magnons are from linear spin-wave theory without anisotropy.", "The Curie–Weiss temperature is much rougher than an ordering temperature, and can have the wrong sign where couplings compete.", "A coupling's neighbours are the number of such pairs that an atom of its first site has, on average.", "With the same couplings, quantum spins S would have mean-field and Curie–Weiss temperatures (S + 1)/S times as large as these classical ones.", "The values leave out spin–orbit coupling.", "The remaining notes are on the crystal's structure and ground state.", "r²SCAN can choose the wrong magnetic order, or give one to a crystal that really has none."], "caution": "The crystal's structure or ground state is in some doubt; see the notes after the results.", "structure": {"cell": {"a": 4.888, "b": 8.642, "c": 9.437, "beta": 90.93}, "sites": [["Mg", "4e", 0, 0.3241, 0.25], ["Au", "4a", 0, 0, 0], ["F", "8f", 0.1579, 0.1549, 0.3762], ["F", "8f", 0.177, 0.4863, 0.3783], ["F", "8f", 0.1836, 0.1723, 0.8692]], "relaxed_in": "r²SCAN", "starting_structure": "a calculated one from the Alexandria database"}, "values": {"neel_temperature_K": 3.6, "mean_field_temperature_K": 5.6, "curie_weiss_temperature_K": -3.5, "model_keeps_the_order": true, "magnon_bandwidth_meV": 3.5, "fastest_magnon_speed_km_per_s": 2.0, "slowest_magnon_speed_km_per_s": 0.38, "mean_spins_with_what_they_induce_μB": {"Au": 1.0}, "chief_couplings": [{"pair": "Au–Au", "distance_Å": 4.72, "neighbours": 2, "spins": "opposed", "J_meV": 0.11}, {"pair": "Au–Au", "distance_Å": 4.89, "neighbours": 2, "spins": "parallel", "J_meV": 0.04}, {"pair": "Au–Au", "distance_Å": 4.96, "neighbours": 2, "spins": "parallel", "J_meV": 0.09}, {"pair": "Au–Au", "distance_Å": 6.74, "neighbours": 2, "spins": "opposed", "J_meV": -0.02}, {"pair": "Au–Au", "distance_Å": 6.82, "neighbours": 4, "spins": "opposed", "J_meV": -0.34}]}, "ground_state": {"method": "r²SCAN", "program": "dft", "energy_above_hull_meV_per_atom": 72, "magnetic_order": "antiferromagnetic"}, "notes_on_the_results": {"notes": ["They are fitted to E = −Σ J e·e over pairs of unit vectors, so a positive J favours parallel spins. There are 6 couplings, out to 6.8 Å, which take in those of longer bonds. Of the couplings, 1 is too small to tell from none, and taken as none. The fit misses the energies by 0.01 meV per spin, where those energies span 1.5 meV per spin.", "All of one atom's couplings add up to: Au +1.46 meV. In such a sum each counts as positive where it favours this order. In the model, parallel spins lie 1.2 meV per spin above this order, with the structure held.", "In the model this order is stable against every small turn, so no spiral, canting or other order lies lower.", "The remaining notes are on the crystal's structure and ground state.", "The crystal's relaxation began in space group P-31c with 16 atoms in the primitive cell, and didn't keep that symmetry.", "Without a U, the gap in r²SCAN of a compound with moments on an open d shell can be several times too narrow."]}, "run_times": {"this_property": ["r²SCAN single point, 13 runs (spin-polarised): from 4 s (16 atoms, 48 k-points) to 33 s (32 atoms, 36 k-points) on 16 vCPUs, summing to 3.1 min.", "r²SCAN single point (16 atoms, 48 k-points, spin-polarised): 8 s on 4 vCPUs (AMD EPYC).", "UppASD, classical Heisenberg Monte Carlo temperature scan with the model's ground state and spin waves (2 spins and 12 couplings per cell, supercells of some thousands of spins): 15 s on 16 vCPUs (Intel Xeon).", "Together these used 55 vCPU-minutes."]}}